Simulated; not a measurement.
{"formula": "Co3In2Ge2", "space_group": "C2/m", "property": "orbital make-up of the electronic states", "method": {"name": "r²SCAN, with Löwdin's projections of the states", "program": "our DFT code", "known_error": "In our tests on 61 crystals, our DFT code and VASP agreed within 0.05 eV on a centre and 1 point on a share nine times in ten, but another choice of orbitals often changes a share by 10 to 60% of itself, and typically moves a centre by 0.1 eV, or by 0.3 for an early metal's d and 0.7 for a metal's p."}, "notes": ["Our DFT code projects the states on free atoms' orbitals, made orthogonal by Löwdin's method, and our own script averages over energy, so counts and shares are approximate.", "A shell's centre is the mean energy of the middle 80% of its filled states, over all its element's atoms, and its marks are the means around their 10% and 90% points. Its count includes its share of the bonds, so a formally empty shell has one too.", "Energies are from the Fermi level, and states are counted down to −12 eV, or −17 for In 5s, In 5p, Ge 4s and Ge 4p. A shell may have gaps between its marks, so its centre is a mean and needn't be a level. Weight in a distant band can pull a mark far out, and the centre too.", "Densities of states are of both spins, and are converged to about 5%, except beside narrow peaks and in dips. Those at the Fermi level are averaged over about 0.1 eV, so beside a steep edge they take in its tail.", "The rest of the states lies in shells that aren't named, such as most elements' outer s, or in no orbital, as between the atoms. Most metals' empty p shells aren't projected on, so their neighbours' counts and shares take in part of that weight.", "These states are calculated without spin–orbit coupling, which would split In 5p.", "The remaining notes are on the crystal's structure and ground state.", "r²SCAN puts the magnetic metals Cr, Fe and Co too low in energy beside many of their compounds, so one that has been made can seem unstable, most of all where that element is among its competing phases.", "r²SCAN can give a metal moments that are too large, or that the real one lacks, and can choose the wrong order."], "values": {"filled_shells": {"Co 3d": {"electrons_per_atom": 8.0, "centre_eV": -1.81, "lower_mark_eV": -3.8, "upper_mark_eV": -0.6}, "In 5s": {"electrons_per_atom": 1.2, "centre_eV": -5.91, "lower_mark_eV": -8.9, "upper_mark_eV": -2.8}, "In 5p": {"electrons_per_atom": 2.1, "centre_eV": -3.66, "lower_mark_eV": -9.6, "upper_mark_eV": -0.8}, "Ge 4s": {"electrons_per_atom": 1.4, "centre_eV": -9.31, "lower_mark_eV": -11.5, "upper_mark_eV": -4.2}, "Ge 4p": {"electrons_per_atom": 2.8, "centre_eV": -4.22, "lower_mark_eV": -7.6, "upper_mark_eV": -1.3}}, "states_at_the_fermi_level_per_eV_per_atom": 0.42, "mean_states_per_eV_per_atom_in_ranges_from_the_fermi_level": {"−1.5 to 0 eV": 1.19, "−0.3 to 0 eV": 0.53, "0 to 0.3 eV": 0.48, "0 to 1.5 eV": 0.45}, "shares_at_the_fermi_level_percent": {"Co 3d": 71, "Ge 4p": 10, "In 5p": 10, "Ge 4s": 2, "In 5s": 1, "the rest": 5}, "states_at_the_fermi_level_per_eV_per_atom_of_its_element": {"Co 3d": 0.71, "In 5s": 0.017, "In 5p": 0.15, "Ge 4s": 0.034, "Ge 4p": 0.16}}, "structure": {"cell": {"a": 12.294, "b": 3.919, "c": 4.829, "beta": 106.75}, "sites": [["Co", "2a", 0, 0, 0], ["Co", "4i", 0.2207, 0, 0.1433], ["In", "4i", 0.1296, 0, 0.564], ["Ge", "4i", 0.384, 0, 0.9789]], "relaxed_in": "r²SCAN", "starting_structure": "a calculated one from the Alexandria database"}, "ground_state": {"method": "r²SCAN", "program": "our DFT code", "energy_above_hull_meV_per_atom": 140, "magnetic_order": "antiferromagnetic"}, "notes_on_the_results": {"notes": ["Within 1.5 eV of the Fermi level the density of states, per eV and atom and averaged over about 0.1 eV, is highest (1.89) at −0.80 eV. It stays above half of that from −2.63 to −0.48 eV, which reaches beyond those 1.5 eV. Within 1.5 eV of the Fermi level it is lowest (0.38) at +1.00 eV."]}, "run_times": {"this_property": ["Our DFT code, r²SCAN single point with density of states (14 atoms, 252 k-points, 1,452-point k-mesh for the density of states, spin-polarised): 99 s on 16 vCPUs (AMD EPYC)."]}}